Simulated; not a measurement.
{"formula": "Cs2Rb4ZnFeO5", "space_group": "Cm", "property": "electric field gradients and quadrupole couplings", "method": {"name": "r²SCAN+U (U = 2.5 eV on Fe)", "program": "dft", "known_error": "In our tests on 74 crystals, none a known magnet or with a U, 83 quadrupole couplings lay typically 10% from the measured ones, but small ones can be far off, and in four salts with nearly degenerate d orbitals Fe's Mössbauer splittings were mostly 1.6 to 3 times too large."}, "notes": ["The gradients are for atoms at rest. Vzz is the tensor's principal value of largest size. A coupling is the size of eQVzz/h, for the isotope's tabulated quadrupole moment Q (Stone, IAEA, INDC(NDS)-0833, 2021). A site's number counts its element's sites in the structure's order.", "The gradients are those of the magnetic state, whose order, uneven filling of the orbitals or slight distortion can give a site a gradient or an asymmetry that the structure's symmetry forbids. Where it makes a site's atoms differ, the largest is given. An NQR line leaves out the hyperfine field of that order, which would split it.", "The remaining notes are on the crystal's structure and ground state.", "In our tests on oxides, the gap in r²SCAN with a U missed measured ones by 0.5 eV on average, and was about as often too wide as too narrow.", "r²SCAN+U can choose the wrong magnetic order, or give one to a crystal that really has none."], "caution": "Some of these results are doubtful; see the notes after them.", "structure": {"cell": {"a": 7.142, "b": 11.977, "c": 7.031, "beta": 91.63}, "sites": [["Cs", "2a", 0, 0, 0], ["Cs", "2a", 0.3244, 0, 0.6055], ["Rb", "4b", 0.1532, 0.2643, 0.3022], ["Rb", "4b", 0.1616, 0.281, 0.8051], ["Zn", "2a", 0.4598, 0, 0.1139], ["Fe", "2a", 0.8576, 0, 0.493], ["O", "2a", 0.6631, 0, 0.3016], ["O", "4b", 0.3644, 0.1382, 0.0343], ["O", "4b", 0.4568, 0.3639, 0.5777]], "relaxed_in": "r²SCAN+U (U = 2.5 eV on Fe)", "starting_structure": "a calculated one from the Open Quantum Materials Database"}, "values": {"sites": {"Cs1": {"Vzz_1e21_V_per_m2": 9.91, "asymmetry": 0.6, "isotope": "133Cs", "quadrupole_coupling_size_MHz": 0.822, "highest_NQR_line_MHz": 0.169}, "Cs2": {"Vzz_1e21_V_per_m2": -10.2, "asymmetry": 0.93, "isotope": "133Cs", "quadrupole_coupling_size_MHz": 0.846, "highest_NQR_line_MHz": 0.165}, "Rb1": {"Vzz_1e21_V_per_m2": -4.26, "asymmetry": 0.48, "isotope": "87Rb", "quadrupole_coupling_size_MHz": 13.8, "highest_NQR_line_MHz": 7.14}, "Rb2": {"Vzz_1e21_V_per_m2": -4.19, "asymmetry": 0.15, "isotope": "87Rb", "quadrupole_coupling_size_MHz": 13.5, "highest_NQR_line_MHz": 6.79}, "Zn": {"Vzz_1e21_V_per_m2": 20.2, "asymmetry": 0.27, "Vzz_axis": "at 89° to its shortest bond (to O)", "isotope": "67Zn", "quadrupole_coupling_size_MHz": 59.4, "highest_NQR_line_MHz": 17.6}, "Fe": {"Vzz_1e21_V_per_m2": 6.63, "asymmetry": 0.69}, "O1": {"Vzz_1e21_V_per_m2": 6.07, "asymmetry": 0.8, "isotope": "17O", "quadrupole_coupling_size_MHz": 3.76, "highest_NQR_line_MHz": 1.03}, "O2": {"Vzz_1e21_V_per_m2": 5.21, "asymmetry": 0.5, "isotope": "17O", "quadrupole_coupling_size_MHz": 3.22, "highest_NQR_line_MHz": 0.926}, "O3": {"Vzz_1e21_V_per_m2": 1.65, "asymmetry": 0.64, "isotope": "17O", "quadrupole_coupling_size_MHz": 1.02, "highest_NQR_line_MHz": 0.287}}}, "ground_state": {"method": "r²SCAN+U", "program": "dft", "energy_above_hull_meV_per_atom": 0, "magnetic_order": "antiferromagnetic"}, "notes_on_the_results": {"notes": ["Where the asymmetry is near 1, Vzz's sign and axis say little.", "The remaining notes are on the crystal's structure and ground state.", "The electrons with a U may settle in several states, and this is the lowest that a search found in this cell."]}, "run_times": {"this_property": ["r²SCAN+U single point with electric field gradients (26 atoms, 64 k-points, spin-polarised): 50 s on 16 vCPUs (AMD EPYC)."]}}